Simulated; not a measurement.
{"formula": "SrAgSF", "space_group": "P4/nmm", "property": "shifts of the vibrations at Γ with pressure", "method": {"name": "harmonic modes at Γ, from force constants by perturbation theory in r²SCAN, in cells with 2% less and more volume, with the shape and atoms relaxed", "program": "The DFT code, with our own scripts for the modes and their slopes", "known_error": "In our tests on 14 insulators without moments, half of 62 measured slopes, all under 10 cm⁻¹ per GPa, were met within 0.4, and nine in ten within 1.1."}, "notes": ["A Grüneisen parameter is −d ln ν/d ln V, and a slope is that times the frequency over the bulk modulus, both at zero pressure and 0 K.", "Under 50 cm⁻¹ neither a Grüneisen parameter nor a slope counts as a value, since a small error in the forces can change them much.", "In our tests, two codes' Grüneisen parameters differed by up to 0.15 for lines above 170 cm⁻¹, and mostly by up to 0.4 for those from 90 to 150, and none under 90 was compared. For a line near 90 cm⁻¹ that pressure softens fast, they were −5.9 and −4.4.", "Polar modes are taken at their transverse frequencies.", "The remaining notes are on the crystal's structure and ground state.", "r²SCAN puts Cu's and Ag's filled d levels too high, so such a compound's gap is typically 0.6 to 1.1 eV too narrow, and can close."], "caution": "Some of these results are doubtful; see the notes after them.", "structure": {"origin_choice": 2, "cell": {"a": 4.066, "c": 9.117}, "sites": [["Ag", "2a", 0.75, 0.25, 0], ["Sr", "2c", 0.25, 0.25, 0.345], ["S", "2c", 0.25, 0.25, 0.8067], ["F", "2b", 0.75, 0.25, 0.5]], "relaxed_in": "r²SCAN", "starting_structure": "a calculated one from the Materials Project"}, "values": {"highest_mode_slope_cm-1_per_GPa": 5.4, "highest_mode_gruneisen_parameter": 1.09, "least_gruneisen_parameter_of_modes_from_50_cm-1": 1.09, "modes": [{"frequency_cm-1": 33, "symmetry": "Eu", "allowed_in": "infrared", "gruneisen_parameter": null, "slope_cm-1_per_GPa": null, "kinetic_energy_and_motion": "Ag 56%, Sr 30%"}, {"frequency_cm-1": 57, "symmetry": "B1g", "allowed_in": "Raman", "gruneisen_parameter": 3.1, "slope_cm-1_per_GPa": 2.8, "kinetic_energy_and_motion": "Ag 100%"}, {"frequency_cm-1": 96, "symmetry": "A2u", "allowed_in": "infrared", "gruneisen_parameter": 1.8, "slope_cm-1_per_GPa": 2.7, "kinetic_energy_and_motion": "Sr 49%, Ag 43%"}, {"frequency_cm-1": 101, "symmetry": "Eg", "allowed_in": "Raman", "gruneisen_parameter": 1.3, "slope_cm-1_per_GPa": 2.1, "kinetic_energy_and_motion": "Sr 50%, Ag 34%"}, {"frequency_cm-1": 115, "symmetry": "Eg", "allowed_in": "Raman", "gruneisen_parameter": 2.1, "slope_cm-1_per_GPa": 3.7, "kinetic_energy_and_motion": "Ag 55%, Sr 43%"}, {"frequency_cm-1": 126, "symmetry": "Eu", "allowed_in": "infrared", "gruneisen_parameter": 4.5, "slope_cm-1_per_GPa": 8.8, "kinetic_energy_and_motion": "S 79%, Sr 19%"}, {"frequency_cm-1": 168, "symmetry": "A1g", "allowed_in": "Raman", "gruneisen_parameter": 1.1, "slope_cm-1_per_GPa": 2.9, "kinetic_energy_and_motion": "Sr 92%"}, {"frequency_cm-1": 179, "symmetry": "A2u", "allowed_in": "infrared", "gruneisen_parameter": 2.27, "slope_cm-1_per_GPa": 6.3, "kinetic_energy_and_motion": "S 67%"}, {"frequency_cm-1": 182, "symmetry": "Eg", "allowed_in": "Raman", "gruneisen_parameter": 2.6, "slope_cm-1_per_GPa": 7.4, "kinetic_energy_and_motion": "S 84%"}, {"frequency_cm-1": 232, "symmetry": "Eu", "allowed_in": "infrared", "gruneisen_parameter": 1.72, "slope_cm-1_per_GPa": 6.2, "kinetic_energy_and_motion": "F 83%, Sr 16%; stretches Sr–F"}, {"frequency_cm-1": 235, "symmetry": "B1g", "allowed_in": "Raman", "gruneisen_parameter": 1.61, "slope_cm-1_per_GPa": 5.9, "kinetic_energy_and_motion": "F 100%; stretches Sr–F"}, {"frequency_cm-1": 259, "symmetry": "A1g", "allowed_in": "Raman", "gruneisen_parameter": 1.11, "slope_cm-1_per_GPa": 4.5, "kinetic_energy_and_motion": "S 92%"}, {"frequency_cm-1": 303, "symmetry": "Eg", "allowed_in": "Raman", "gruneisen_parameter": 1.25, "slope_cm-1_per_GPa": 5.9, "kinetic_energy_and_motion": "F 97%; stretches Sr–F"}, {"frequency_cm-1": 317, "symmetry": "A2u", "allowed_in": "infrared", "gruneisen_parameter": 1.09, "slope_cm-1_per_GPa": 5.4, "kinetic_energy_and_motion": "F 73%, S 18%; stretches Sr–F"}], "bulk_modulus_GPa": 64, "percent_change_of_axes_for_1_percent_of_volume": {"a": 0.26, "c": 0.47}}, "ground_state": {"method": "r²SCAN", "program": "dft", "energy_above_hull_meV_per_atom": 0, "magnetic_order": "none"}, "notes_on_the_results": {"notes": ["Its harmonic spectrum, by frozen waves, has a mode of 9i cm⁻¹ at A, so the crystal may distort at 0 K, and all of this is for the undistorted structure."]}, "run_times": {"this_property": ["r²SCAN relaxation in a fixed cell, 7 runs (8 atoms, 256 k-points): from 11 s to 17 s (both of those: 2 steps) on 4 vCPUs (AMD EPYC), summing to 1.7 min.", "r²SCAN DFPT Γ-point phonons with their ground state, 3 runs (8 atoms, 100 k-points): 15 to 17 s each on 16 vCPUs (AMD EPYC), summing to 47 s.", "Together these used 19 vCPU-minutes."]}}